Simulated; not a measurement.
{"formula": "BaCeO3", "space_group": "R-3c", "property": "Seebeck coefficient against doping and temperature", "of": {"carriers": "electrons"}, "method": {"name": "Boltzmann equation at a constant relaxation time, on HSE06's bands with spin–orbit coupling", "program": "The DFT code and BoltzTraP2 26.3.1", "known_error": "In our only tests with gaps over 1 eV in r²SCAN, on three oxides and TiCoSb, whose gaps reach 2.2 eV, it fell short of all 14 measured coefficients, typically by a third. Our tests had bands that were fitted to HSE06's levels at fewer k-points."}, "notes": ["Each mass is that of one parabolic band with as many electrons and the same conductivity or Seebeck coefficient.", "The values without an axis are for grains of all orientations side by side.", "While one sign of carrier conducts, the coefficient depends on how the relaxation time changes with energy, and not on its length. The second set of values has scattering in proportion to the density of states, which in doped crystals missed measurements by more, nearly always falling short, and sometimes had the wrong sign.", "Doping only moves the Fermi level in the static crystal's bands, which is crude at 10²¹ per cm³. Phonon drag and polarons are left out, and whether the crystal can be so doped or so heated isn't calculated.", "The remaining notes are on the crystal's structure and ground state.", "The gap in r²SCAN is typically 20 to 30% too narrow, by our tests."], "caution": "Some of these results are doubtful; see the notes after them.", "values": {"net_doping_per_cm3": [1e+18, 1e+19, 1e+20, 1e+21], "seebeck_coefficient_microvolt_per_K": {"300 K": [-771, -573, -376, -188], "600 K": [-846, -648, -450, -253], "900 K": [-888, -689, -491, -293]}, "seebeck_coefficient_with_scattering_by_density_of_states_microvolt_per_K": {"300 K": [-690, -491, -296, -123], "600 K": [-804, -605, -408, -214], "900 K": [-859, -661, -463, -266]}, "seebeck_coefficient_by_axis_microvolt_per_K": {"a": {"300 K": [-770, -572, -375, -186], "600 K": [-846, -647, -449, -252], "900 K": [-887, -688, -490, -292]}, "c": {"300 K": [-773, -575, -378, -190], "600 K": [-848, -650, -452, -254], "900 K": [-890, -691, -493, -295]}}, "conductivity_over_relaxation_time_1e18_per_ohm_m_s": {"300 K": [0.0052, 0.051, 0.51, 4.6], "600 K": [0.0027, 0.027, 0.26, 2.5], "900 K": [0.0016, 0.016, 0.16, 1.6]}, "conductivity_over_relaxation_time_by_axis_1e18_per_ohm_m_s": {"a": {"300 K": [0.0052, 0.052, 0.52, 4.7], "600 K": [0.0027, 0.027, 0.27, 2.5], "900 K": [0.0016, 0.016, 0.16, 1.6]}, "c": {"300 K": [0.005, 0.05, 0.5, 4.5], "600 K": [0.0026, 0.026, 0.26, 2.5], "900 K": [0.0016, 0.016, 0.16, 1.6]}}, "fermi_level_above_the_conduction_band_bottom_eV": {"300 K": [-0.16, -0.1, -0.04, 0.02], "600 K": [-0.41, -0.29, -0.17, -0.05], "900 K": [-0.67, -0.49, -0.31, -0.13]}, "conductivity_mass_in_electron_masses": {"300 K": [5.5, 5.5, 5.5, 6.1], "600 K": [11, 11, 11, 11], "900 K": [17, 17, 17, 18]}, "seebeck_mass_in_electron_masses": {"300 K": [8.6, 8.6, 8.6, 8.6], "600 K": [7.7, 7.7, 7.7, 7.5], "900 K": [7.1, 7.1, 7.0, 6.9]}, "highest_power_factor_over_relaxation_time_1e10_W_per_m_K2_s": {"300 K": 16, "600 K": 16, "900 K": 13}, "doping_at_that_power_factor_per_cm3": {"300 K": 1e+21, "600 K": 1e+21, "900 K": 1e+21}, "seebeck_coefficient_at_that_power_factor_microvolt_per_K": {"300 K": -188, "600 K": -253, "900 K": -293}, "gap_of_these_bands_eV": 3.84}, "structure": {"cell": {"a": 6.273, "c": 15.116}, "sites": [["Ba", "6a", 0, 0, 0.25], ["Ce", "6b", 0, 0, 0], ["O", "18e", 0.4289, 0, 0.25]], "relaxed_in": "r²SCAN", "starting_structure": "a calculated one from the Materials Project"}, "ground_state": {"method": "r²SCAN", "program": "dft", "energy_above_hull_meV_per_atom": 0, "magnetic_order": "none"}, "notes_on_the_results": {"notes": ["The electrons are so heavy that they may hop rather than move in bands, which the calculation assumes.", "HSE06's levels were calculated at every k-point. A rough fit to them, from r²SCAN's bands, served only to choose the first of those k-points.", "The bands have a gap of 3.84 eV, against a gap of 2.26 eV in r²SCAN with spin–orbit coupling. HSE06 places f bands only roughly, so these results would be unreliable if the narrow f bands of Ce lay near a band edge, which this calculation doesn't tell.", "Within 0.3 eV of their bottom, the conduction bands have minima at Γ (one valley, shared by 2 bands) and at Γ (one valley, 0.11 eV higher).", "The electrons are so heavy that their band is probably the f band of Ce, so these values are unreliable.", "The sums count the calculated bands' states within 1.2 eV of the band edges, with BoltzTraP2's limit on the Fermi function's argument (fd._FD_XMAX) set to 60. For the second set, our script finds the mean squared velocity at each energy in bins of 0.005 meV, on up to eight randomly shifted k-meshes.", "BoltzTraP2 interpolated the bands from 79 k-points that symmetry leaves distinct, and misses further points near the edges by about 2 meV. As a check, the sums were repeated with those further points in the interpolation, with other random shifts. That changes the given tables of Seebeck coefficients and conductivities by 1% or less, with a coefficient's size taken as at least 86 μV/K and at most 500.", "The highest power factor is sought among the dopings of 10¹⁷ to 10²¹ per cm³ that give the coefficient the carriers' own sign, and leave the Fermi level within 0.5 eV of the gap. At 300, 600 and 900 K it is still rising at one of those limits."]}, "run_times": {"this_property": ["r²SCAN+SOC single point with band energies, 2 runs (10 atoms, 4×4×4 k-mesh): 19 s (bands at 32 k-points) and 34 s (bands at 83 k-points) on 16 vCPUs (Intel Xeon).", "r²SCAN+SOC single point with band energies, 2 runs (10 atoms, 4×4×4 k-mesh): 16 s (bands at 6 k-points) and 18 s (bands at 4 k-points) on 4 vCPUs (Intel Xeon).", "Gaussian-process model of a hybrid's correction to the bands, 4 runs: 2 to 5 s each on 4 vCPUs (AMD EPYC), summing to 11 s.", "HSE06+SOC single point with band energies, 5 runs (10 atoms, 3×3×3 k-mesh, light settings): from 13 min (bands at 20 k-points) to 44 min (bands at 89 k-points) on 16 vCPUs (Intel Xeon), summing to 1.9 h.", "BoltzTraP2, band interpolation and Boltzmann transport, 2 runs (10 atoms, 23 bands): 41 s (79 irreducible k-points) and 45 s (103 irreducible k-points) on 4 vCPUs (AMD EPYC).", "BoltzTraP2, band interpolation and search for valleys (10 atoms, 23 bands, 79 irreducible k-points): 4 s on 4 vCPUs (AMD EPYC).", "Together these used 31 vCPU-hours."]}}